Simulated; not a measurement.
{"series": "Crystals of Mo with 3 ligands bound by 1 Cl, 1 ligand bound by 1 N, 1 ligand bound by 2 N", "what_changes": "the ligands, or the crystal's form", "about": "These values are gathered from the members' own records, and the series may have further members that aren't given here. A pair of members is compared in the methods that have both. The methods disagree on it if two put it in opposite orders, each by more than any stated margin, and it's otherwise too close to tell if one is within that margin. Signs are counted likewise. A percentage is null where the mean size is within the margin. Agreement between methods doesn't show that they're right.", "quantities": [{"quantity": "the static energy of sublimation, in kJ/mol", "methods_and_checks": ["Plane-wave PAW DFT in VASP 6.6.1, at 520 eV, without spin–orbit coupling. rev-vdW-DF2 relaxed the crystal, with its cell and in its starting symmetry unless a mode at Γ proved clearly unstable, and the free molecule. r²SCAN-D4, r²SCAN+rVV10 and, in all but the dearest crystals, PBE0-D4 are single points on those structures. The compound is taken to stay this crystal and to evaporate whole: melting, other crystal forms, the loss of a ligand and decomposition weren't calculated, so a value doesn't show that it can be sublimed. In a check against measurements, rev-vdW-DF2 met our marks for enthalpies and temperatures, but missed our mark for changes between like compounds. They're mostly halides, carbonyls, cyclopentadienyls and β-diketonates, with no amide or alkoxide. Some vibrations, single points and gases' shapes were redone after its first scores. On 69 measured crystals the enthalpy's mean error was 13% in rev-vdW-DF2, 13% in r²SCAN-D4, 19% in r²SCAN+rVV10 and 11% in PBE0-D4, with biases of +8%, +3%, +17% and +3%. Part of that is the measurements', as two of one compound differ by 13% on average, in the 39 that have several. In rev-vdW-DF2 the change between 92 like pairs was off by 14 kJ/mol (81% of its mean size), with the right sign in 40 of the 53 changes of 10 kJ/mol or more. On 29, the kelvins at which a measured pressure is reached were off by 8%, 12%, 8% and 12%, in that order of methods, and the pressures by a mean 1.0, 1.6, 1.0 and 1.7 powers of ten. For the 16 metal-organics, hypothetical packings included, log10 of the calculated pressure over the measured one averaged +1.2, +1.9, +0.1 and +2.4, and 9 M(acac)3's entropies of sublimation were 12 to 20% too high, which r²SCAN+rVV10's high enthalpies offset. Hypothetical packings were off by 24% in 25 enthalpies and 15% in 6 temperatures, in rev-vdW-DF2. The worst temperature, ZrBr4's, was off by -44%."], "members": [{"member": "Mo(iPr-amd)(C3H7N)Cl3 (iPr-amd is CC(C)N=C(C)[N-]C(C)C; C3H7N is CC(C)[N-2]) in P2_1/c, hypothetical, packed as its analogue in COD 4340269", "rev-vdW-DF2": 132.5, "r²SCAN-D4": 119.6, "r²SCAN+rVV10": 135.6, "PBE0-D4": 118.4}, {"member": "Mo(iPr-guan)(C3H7N)Cl3 (iPr-guan is CC(C)N=C(N(C)C)[N-]C(C)C; C3H7N is CC(C)[N-2]) in P-1, hypothetical, packed as its analogue in COD 4340268", "rev-vdW-DF2": 144.5, "r²SCAN-D4": 131.4, "r²SCAN+rVV10": 150.1, "PBE0-D4": 126.2}], "agreement": {"margin": 2.0, "all methods": {"on_each_member's_sign": {"agree": 2, "disagree": 0}, "on_each_pair's_order": {"agree": 1, "disagree": 0}}, "r²SCAN-D4 against rev-vdW-DF2": {"on_each_member's_sign": {"agree": 2, "disagree": 0}, "on_each_pair's_order": {"agree": 1, "disagree": 0}, "mean_difference": -13.0, "mean_absolute_difference_as_percent_of_the_mean_size": 9.4, "mean_absolute_difference_in_changes_between_members_as_percent_of_their_mean_size": 1.7}, "r²SCAN+rVV10 against rev-vdW-DF2": {"on_each_member's_sign": {"agree": 2, "disagree": 0}, "on_each_pair's_order": {"agree": 1, "disagree": 0}, "mean_difference": 4.35, "mean_absolute_difference_as_percent_of_the_mean_size": 3.1, "mean_absolute_difference_in_changes_between_members_as_percent_of_their_mean_size": 20.8}, "PBE0-D4 against rev-vdW-DF2": {"on_each_member's_sign": {"agree": 2, "disagree": 0}, "on_each_pair's_order": {"agree": 1, "disagree": 0}, "mean_difference": -16.2, "mean_absolute_difference_as_percent_of_the_mean_size": 11.7, "mean_absolute_difference_in_changes_between_members_as_percent_of_their_mean_size": 35.0}}}]}